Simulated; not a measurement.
{"formula": "Ba2BS6", "space_group": "P2_1/c", "property": "surface energy and band edges", "of": {"face": "(0 1 0)", "termination": "S, with half a plane of Ba2B2 at 1.13 Å, BaS2 at 1.63 Å and S at 2.58 Å beneath it as cut"}, "method": {"name": "r²SCAN+rVV10 on a slab", "program": "dft"}, "notes": ["The cut isn't flat, but goes round some atoms.", "The slab is bare and stoichiometric. A learned potential (PET-OMat) chose its cut and starting positions, from which r²SCAN+rVV10 relaxed it, with its middle held.", "The remaining notes are on the crystal's structure and ground state.", "The gap in r²SCAN+rVV10 is typically 20 to 30% too narrow, by our tests."], "caution": "Some of these results are doubtful; see the notes after them.", "structure": {"cell": {"a": 9.151, "b": 13.025, "c": 16.758, "beta": 115.18}, "sites": [["Ba", "4e", 0.0018, 0.2134, 0.2229], ["Ba", "4e", 0.1779, 0.0285, 0.6255], ["Ba", "4e", 0.3285, 0.5272, 0.6587], ["Ba", "4e", 0.4644, 0.2504, 0.5105], ["B", "4e", 0.2151, 0.0163, 0.4182], ["B", "4e", 0.4016, 0.2489, 0.7422], ["S", "4e", 0.0405, 0.5576, 0.7135], ["S", "4e", 0.0971, 0.0991, 0.9157], ["S", "4e", 0.1064, 0.1303, 0.4251], ["S", "4e", 0.1913, 0.6102, 0.9521], ["S", "4e", 0.2159, 0.64, 0.4791], ["S", "4e", 0.2564, 0.2172, 0.1326], ["S", "4e", 0.2929, 0.0023, 0.9592], ["S", "4e", 0.344, 0.62, 0.2975], ["S", "4e", 0.3499, 0.1621, 0.8101], ["S", "4e", 0.359, 0.0553, 0.3741], ["S", "4e", 0.3875, 0.7085, 0.2057], ["S", "4e", 0.4793, 0.5718, 0.8591]], "relaxed_in": "r²SCAN+rVV10", "starting_structure": "a measured one from the Crystallography Open Database", "slab": {"atoms": 72, "thickness_A": 13.0, "surface_cell": {"a": 9.15, "b": 15.3, "gamma": 97.6}}}, "values": {"surface_energy_J_per_m2": null, "ionisation_energy_eV": null, "electron_affinity_eV": null}, "ground_state": {"method": "r²SCAN+rVV10", "program": "dft", "energy_above_hull_meV_per_atom": 6, "magnetic_order": "none"}, "notes_on_the_results": {"notes": ["More than 3.5 Å below the face, neighbouring atoms move 0.5 Å against each other as the slab relaxes, so it may no longer be a piece of this crystal. So its figures are unreliable, and none is given as a value.", "The cut breaks 15.9 Ba–S (3.19 to 3.62 Å) bonds per nm², besides 1.4 Ba–S (3.84 Å) contacts, for the two new faces together."], "on_the_method": {"known_error": "None applies, since it gives no value."}}, "run_times": {"this_property": ["The learned potential PET-OMat, first guess at the structure, which DFT may not use (72 atoms): 16 s on 4 vCPUs (AMD EPYC).", "The learned potential PET-OMat, screening and relaxations of candidate slabs, 6 runs: from 10 s (at most 128 atoms) to 16 min (at most 200 atoms, 10 faces) on 16 vCPUs (AMD EPYC), summing to 34 min.", "r²SCAN+rVV10 relaxation in a fixed cell, 5 runs (cell with vacuum): from 61 s (72 atoms, 4 k-points, 8 steps) to 7.3 min (144 atoms, 2 k-points, 30 steps) on 16 vCPUs (AMD EPYC), summing to 16 min.", "r²SCAN+rVV10 single point, 12 runs: from 15 s (72 atoms, 9 k-points) to 3.8 min (216 atoms, 3 k-points, cell with vacuum) on 16 vCPUs (AMD EPYC), summing to 18 min.", "r²SCAN+rVV10 single point, 2 runs (216 atoms, 18 k-points, cell with vacuum): 8.9 to 10 min each on 32 vCPUs (AMD EPYC).", "r²SCAN+rVV10 single point with band energies, 4 runs: from 16 s (72 atoms, 4 k-points, bands at 1 k-point) to 7.2 min (216 atoms, 3 k-points, bands at 10 k-points, cell with vacuum) on 16 vCPUs (AMD EPYC), summing to 12 min.", "HSE06 single point with band energies (72 atoms, 4 k-points, bands at 2 k-points): 76 s on 32 vCPUs (AMD EPYC).", "HSE06 single point (72 atoms, 2 k-points, cell with vacuum): 74 s on 16 vCPUs (AMD EPYC).", "Together these used 33 vCPU-hours.", "These runs were for 5 cuts of its faces together."]}}